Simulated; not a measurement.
{"formula": "La6Ag2Au", "space_group": "P-3m1", "property": "plasma frequency and Fermi velocity", "method": {"name": "r²SCAN", "program": "The DFT code and BoltzTraP2 26.3.1", "known_error": "In our tests on 28 metals, its plasma frequencies missed the measured ones by 13% in the median and were mostly too high, most of all in the magnets Fe and FeSn, at 1.7 and 2.6 times the measured."}, "notes": ["BoltzTraP2 interpolated the bands from 700 irreducible k-points. The sums over the Fermi surface are at 300 K, without spin–orbit coupling. The plasma frequency is Drude's, unscreened. All electrons are taken to have one mean free path λ, which isn't calculated. Correlations that make electrons heavier are left out."], "structure": {"cell": {"a": 5.535, "c": 10.333}, "sites": [["La", "2c", 0, 0, 0.3111], ["La", "2d", "1/3", "2/3", 0.1042], ["La", "2d", "1/3", "2/3", 0.4928], ["Ag", "2d", "1/3", "2/3", 0.7916], ["Au", "1a", 0, 0, 0]], "relaxed_in": "r²SCAN", "starting_structure": "a calculated one from the Alexandria database"}, "values": {"plasma_frequency_eV": 3.16, "rms_fermi_velocity_1e5_m_per_s": 3.49, "resistivity_times_mean_free_path_1e-16_ohm_m2": 18.4, "lowest_plasma_frequency_eV": 3.02, "highest_plasma_frequency_eV": 3.23, "resistivity_times_mean_free_path_along_best_axis_1e-16_ohm_m2": 17.2, "resistivity_times_mean_free_path_along_worst_axis_1e-16_ohm_m2": 21.3}, "ground_state": {"method": "r²SCAN", "program": "dft", "energy_above_hull_meV_per_atom": 65, "magnetic_order": "none"}, "notes_on_the_results": {"notes": ["The plasma frequency is 3.23 eV in the ab plane and 3.02 along c, with a root mean square of 3.16. On their own k-mesh, these sums have 0.96 states per eV and atom at the Fermi level.", "The resistivity times λ is 17.2 × 10⁻¹⁶ Ω m² in the ab plane and 21.3 along c, with a harmonic mean of 18.4."]}, "run_times": {"this_property": ["r²SCAN single point with band energies (9 atoms, 196 k-points, bands at 44 k-points): 21 s on 4 vCPUs (AMD EPYC).", "r²SCAN single point with band energies, 6 runs (9 atoms, 196 k-points): from 11 s (bands at 101 k-points) to 32 s (bands at 700 k-points) on 16 vCPUs (AMD EPYC), summing to 2.0 min.", "BoltzTraP2, band interpolation and Boltzmann transport, 4 runs (9 atoms, 8 bands): from 3 s (44 irreducible k-points) to 6 s (700 irreducible k-points) on 4 vCPUs (AMD EPYC), summing to 19 s.", "Together these used 35 vCPU-minutes."]}}